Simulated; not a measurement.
{"formula": "Ca8PtAu2", "space_group": "C2/m", "property": "orbital make-up of the electronic states", "method": {"name": "r²SCAN, with Löwdin's projections of the states", "program": "our DFT code", "known_error": "In our tests on 61 crystals, our DFT code and VASP agreed within 0.05 eV on a centre and 1 point on a share nine times in ten, but another choice of orbitals often changes a share by 10 to 60% of itself, and typically moves a centre by 0.1 eV, or by 0.3 for an early metal's d and 0.7 for a metal's p."}, "notes": ["Our DFT code projects the states on free atoms' orbitals, made orthogonal by Löwdin's method, and our own script averages over energy, so counts and shares are approximate.", "A shell's centre is the mean energy of the middle 80% of its filled states, over all its element's atoms, and its marks are the means around their 10% and 90% points. Its count includes its share of the bonds, so a formally empty shell has one too.", "Energies are from the Fermi level, and states are counted down to −12 eV. A shell may have gaps between its marks, so its centre is a mean and needn't be a level. Weight in a distant band can pull a mark far out, and the centre too.", "Densities of states are of both spins, and are converged to about 5%, except beside narrow peaks and in dips. Those at the Fermi level are averaged over about 0.1 eV, so beside a steep edge they take in its tail.", "The empty d shell of Ca is projected on for the shares, and not for the counts.", "The d shell of Ca is wide enough to take in part of the neighbours' states, so its weight at the Fermi level can be too high.", "These states are calculated without spin–orbit coupling, which would split Au 5d and Pt 5d."], "caution": "Some of these results are doubtful; see the notes after them.", "structure": {"cell": {"a": 12.69, "b": 9.12, "c": 6.844, "beta": 107.89}, "sites": [["Ca", "4i", 0.1331, 0, 0.7438], ["Ca", "4i", 0.4215, 0, 0.2215], ["Ca", "8j", 0.1473, 0.2031, 0.25], ["Pt", "2a", 0, 0, 0], ["Au", "4i", 0.3206, 0, 0.5652]], "relaxed_in": "r²SCAN", "starting_structure": "a calculated one from the Alexandria database"}, "values": {"filled_shells": {"Pt 5d": {"electrons_per_atom": 9.6, "centre_eV": -3.41, "lower_mark_eV": -3.5, "upper_mark_eV": -3.3}, "Au 5d": {"electrons_per_atom": 9.9, "centre_eV": -4.95, "lower_mark_eV": -5.1, "upper_mark_eV": -4.8}}, "states_at_the_fermi_level_per_eV_per_atom": 0.64, "mean_states_per_eV_per_atom_in_ranges_from_the_fermi_level": {"−1.5 to 0 eV": 0.47, "−0.3 to 0 eV": 0.56, "0 to 0.3 eV": 0.75, "0 to 1.5 eV": 0.99}, "shares_at_the_fermi_level_percent": {"Ca 3d": 53, "Au 5d": 1, "Pt 5d": 1, "the rest": 45}, "states_at_the_fermi_level_per_eV_per_atom_of_its_element": {"Ca 3d": 0.47, "Pt 5d": 0.057, "Au 5d": 0.029}}, "ground_state": {"method": "r²SCAN", "program": "our DFT code", "energy_above_hull_meV_per_atom": 50, "magnetic_order": "none"}, "notes_on_the_results": {"notes": ["Within 1.5 eV of the Fermi level the density of states, per eV and atom and averaged over about 0.1 eV, is highest (1.33) at +1.45 eV. Within 1.5 eV of the Fermi level it is lowest (0.31) at −1.20 eV.", "The rest of the states lies in shells that aren't named, such as most elements' outer s, or in no orbital, as between the atoms. At the Fermi level it is so large that the named shells are a poor description. Most metals' empty p shells aren't projected on, so their neighbours' counts and shares take in part of that weight."]}, "run_times": {"this_property": ["Our DFT code, r²SCAN single point with density of states, 2 runs (11 atoms, 150 k-points, 810-point k-mesh for the density of states): 45 to 47 s each on 16 vCPUs (AMD EPYC).", "Of these, the runs added for the analysis of the shells (methods run: r²SCAN) used 13 vCPU-minutes.", "Of these, the runs added for the analysis of the Fermi level (methods run: r²SCAN) used 12 vCPU-minutes.", "A calculation may also rest on runs that weren't added for it."]}}